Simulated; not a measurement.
{"formula": "Tb5Ge3C", "space_group": "P6_3/mcm", "property": "shifts of the vibrations at Γ with pressure", "method": {"name": "harmonic modes at Γ, from force constants by perturbation theory in r²SCAN, in cells with 2% less and more volume, with the shape and atoms relaxed", "program": "Our DFT code, with our own scripts for the modes and their slopes", "known_error": "In our only test on a metal, Sb, the slope was nearly twice the measured one, while in 14 insulators without moments, half of 62 measured slopes, all under 10 cm⁻¹ per GPa, were met within 0.4."}, "notes": ["A Grüneisen parameter is −d ln ν/d ln V, and a slope is that times the frequency over the bulk modulus, both at zero pressure and 0 K.", "A line whose frequency is imaginary or zero is given no shift.", "In our tests, two codes' Grüneisen parameters differed by up to 0.15 for lines above 170 cm⁻¹, and mostly by up to 0.4 for those from 90 to 150, and none under 90 was compared. For a line near 90 cm⁻¹ that pressure softens fast, they were −5.9 and −4.4.", "In our tests on 20 non-magnetic metals in r²SCAN, 1.5 times the k-points along each axis changed the highest line's Grüneisen parameter by 3% or less in 18, and by 10 and 14% in the other two.", "A negative frequency is an imaginary one.", "The k-points can move a metal's low modes far: in our tests a denser mesh raised one by half in one metal, and made a large imaginary one real in another.", "Our tests of these vibrations against measurement had no crystal with a partly filled 4f shell in the core.", "The remaining notes are on the crystal's structure and ground state.", "Tb is calculated as trivalent, with its 4f electrons held in the core, so their moment and levels are left out. Its PAW file is pslibrary's, regenerated with an added f projector that was set by agreement with VASP."], "caution": "Some of these results are doubtful; see the notes after them.", "structure": {"cell": {"a": 8.504, "c": 6.538}, "sites": [["Tb", "4d", "1/3", "2/3", 0], ["Tb", "6g", 0.2206, 0, 0.25], ["Ge", "6g", 0.5893, 0, 0.25], ["C", "2b", 0, 0, 0]], "relaxed_in": "r²SCAN", "starting_structure": "a calculated one from the Materials Project"}, "values": {"highest_mode_slope_cm-1_per_GPa": 6.0, "highest_mode_gruneisen_parameter": 0.86, "least_gruneisen_parameter_of_modes_from_50_cm-1": 0.4, "modes": [{"frequency_cm-1": -23, "symmetry": "E1g", "allowed_in": "Raman", "gruneisen_parameter": null, "slope_cm-1_per_GPa": null, "kinetic_energy_and_motion": "Tb 71%, Ge 29%"}, {"frequency_cm-1": 53, "symmetry": "A2u", "allowed_in": "infrared", "gruneisen_parameter": 1.5, "slope_cm-1_per_GPa": 1.0, "kinetic_energy_and_motion": "Tb 78%, Ge 21%"}, {"frequency_cm-1": 65, "symmetry": "E2u", "allowed_in": "neither Raman nor infrared", "gruneisen_parameter": 3.3, "slope_cm-1_per_GPa": 2.7, "kinetic_energy_and_motion": "Ge 75%, Tb 25%"}, {"frequency_cm-1": 68, "symmetry": "E2g", "allowed_in": "Raman", "gruneisen_parameter": 2.1, "slope_cm-1_per_GPa": 1.8, "kinetic_energy_and_motion": "Tb 83%, Ge 17%"}, {"frequency_cm-1": 76, "symmetry": "E2u", "allowed_in": "neither Raman nor infrared", "gruneisen_parameter": 1.8, "slope_cm-1_per_GPa": 1.7, "kinetic_energy_and_motion": "Tb 98%"}, {"frequency_cm-1": 81, "symmetry": "E1g", "allowed_in": "Raman", "gruneisen_parameter": 1.9, "slope_cm-1_per_GPa": 1.9, "kinetic_energy_and_motion": "Tb 100%"}, {"frequency_cm-1": 85, "symmetry": "B1g", "allowed_in": "neither Raman nor infrared", "gruneisen_parameter": 1.7, "slope_cm-1_per_GPa": 1.8, "kinetic_energy_and_motion": "Tb 100%"}, {"frequency_cm-1": 86, "symmetry": "A2g", "allowed_in": "neither Raman nor infrared", "gruneisen_parameter": 1.7, "slope_cm-1_per_GPa": 1.8, "kinetic_energy_and_motion": "Tb 94%"}, {"frequency_cm-1": 90, "symmetry": "B2g", "allowed_in": "neither Raman nor infrared", "gruneisen_parameter": 1.9, "slope_cm-1_per_GPa": 2.2, "kinetic_energy_and_motion": "Ge 56%, Tb 44%"}, {"frequency_cm-1": 91, "symmetry": "E1u", "allowed_in": "infrared", "gruneisen_parameter": 1.0, "slope_cm-1_per_GPa": 1.1, "kinetic_energy_and_motion": "Tb 89%"}, {"frequency_cm-1": 97, "symmetry": "E2g", "allowed_in": "Raman", "gruneisen_parameter": 1.5, "slope_cm-1_per_GPa": 1.8, "kinetic_energy_and_motion": "Tb 92%"}, {"frequency_cm-1": 103, "symmetry": "B2u", "allowed_in": "neither Raman nor infrared", "gruneisen_parameter": 1.8, "slope_cm-1_per_GPa": 2.2, "kinetic_energy_and_motion": "Tb 98%"}, {"frequency_cm-1": 105, "symmetry": "E2u", "allowed_in": "neither Raman nor infrared", "gruneisen_parameter": 1.5, "slope_cm-1_per_GPa": 1.9, "kinetic_energy_and_motion": "Tb 77%, Ge 23%"}, {"frequency_cm-1": 108, "symmetry": "E2g", "allowed_in": "Raman", "gruneisen_parameter": 1.3, "slope_cm-1_per_GPa": 1.7, "kinetic_energy_and_motion": "Tb 99%"}, {"frequency_cm-1": 116, "symmetry": "A2u", "allowed_in": "infrared", "gruneisen_parameter": 1.9, "slope_cm-1_per_GPa": 2.7, "kinetic_energy_and_motion": "Ge 58%, Tb 42%"}, {"frequency_cm-1": 123, "symmetry": "E1u", "allowed_in": "infrared", "gruneisen_parameter": 1.2, "slope_cm-1_per_GPa": 1.9, "kinetic_energy_and_motion": "Tb 86%"}, {"frequency_cm-1": 125, "symmetry": "E1g", "allowed_in": "Raman", "gruneisen_parameter": 1.6, "slope_cm-1_per_GPa": 2.5, "kinetic_energy_and_motion": "Ge 71%, Tb 29%"}, {"frequency_cm-1": 135, "symmetry": "A2g", "allowed_in": "neither Raman nor infrared", "gruneisen_parameter": 0.4, "slope_cm-1_per_GPa": 0.7, "kinetic_energy_and_motion": "Tb 76%, Ge 24%"}, {"frequency_cm-1": 136, "symmetry": "B2g", "allowed_in": "neither Raman nor infrared", "gruneisen_parameter": 0.8, "slope_cm-1_per_GPa": 1.3, "kinetic_energy_and_motion": "Tb 56%, Ge 44%"}, {"frequency_cm-1": 138, "symmetry": "A1g", "allowed_in": "Raman", "gruneisen_parameter": 0.8, "slope_cm-1_per_GPa": 1.4, "kinetic_energy_and_motion": "Ge 85%"}, {"frequency_cm-1": 141, "symmetry": "B1u", "allowed_in": "neither Raman nor infrared", "gruneisen_parameter": 0.7, "slope_cm-1_per_GPa": 1.1, "kinetic_energy_and_motion": "Tb 67%, Ge 33%"}, {"frequency_cm-1": 145, "symmetry": "B1u", "allowed_in": "neither Raman nor infrared", "gruneisen_parameter": 0.9, "slope_cm-1_per_GPa": 1.7, "kinetic_energy_and_motion": "Tb 59%, Ge 41%"}, {"frequency_cm-1": 151, "symmetry": "E2g", "allowed_in": "Raman", "gruneisen_parameter": 1.9, "slope_cm-1_per_GPa": 3.6, "kinetic_energy_and_motion": "Ge 80%, Tb 20%"}, {"frequency_cm-1": 155, "symmetry": "E1u", "allowed_in": "infrared", "gruneisen_parameter": 1.7, "slope_cm-1_per_GPa": 3.3, "kinetic_energy_and_motion": "Ge 76%, Tb 23%"}, {"frequency_cm-1": 159, "symmetry": "E1u", "allowed_in": "infrared", "gruneisen_parameter": 1.9, "slope_cm-1_per_GPa": 3.7, "kinetic_energy_and_motion": "Ge 76%, Tb 24%"}, {"frequency_cm-1": 162, "symmetry": "E2g", "allowed_in": "Raman", "gruneisen_parameter": 1.6, "slope_cm-1_per_GPa": 3.2, "kinetic_energy_and_motion": "Ge 93%"}, {"frequency_cm-1": 169, "symmetry": "B1u", "allowed_in": "neither Raman nor infrared", "gruneisen_parameter": 1.2, "slope_cm-1_per_GPa": 2.5, "kinetic_energy_and_motion": "Tb 74%, Ge 25%"}, {"frequency_cm-1": 175, "symmetry": "A1g", "allowed_in": "Raman", "gruneisen_parameter": 0.75, "slope_cm-1_per_GPa": 1.6, "kinetic_energy_and_motion": "Tb 85%"}, {"frequency_cm-1": 181, "symmetry": "A2g", "allowed_in": "neither Raman nor infrared", "gruneisen_parameter": 1.75, "slope_cm-1_per_GPa": 3.9, "kinetic_energy_and_motion": "Ge 70%, Tb 30%"}, {"frequency_cm-1": 182, "symmetry": "B2u", "allowed_in": "neither Raman nor infrared", "gruneisen_parameter": 1.39, "slope_cm-1_per_GPa": 3.1, "kinetic_energy_and_motion": "Ge 98%"}, {"frequency_cm-1": 367, "symmetry": "E2u", "allowed_in": "neither Raman nor infrared", "gruneisen_parameter": 1.1, "slope_cm-1_per_GPa": 4.9, "kinetic_energy_and_motion": "C 99%; stretches Tb–C"}, {"frequency_cm-1": 390, "symmetry": "E1u", "allowed_in": "infrared", "gruneisen_parameter": 0.68, "slope_cm-1_per_GPa": 3.3, "kinetic_energy_and_motion": "C 97%; stretches Tb–C"}, {"frequency_cm-1": 395, "symmetry": "A2u", "allowed_in": "infrared", "gruneisen_parameter": 1.35, "slope_cm-1_per_GPa": 6.5, "kinetic_energy_and_motion": "C 97%; stretches Tb–C"}, {"frequency_cm-1": 562, "symmetry": "B1u", "allowed_in": "neither Raman nor infrared", "gruneisen_parameter": 0.86, "slope_cm-1_per_GPa": 6.0, "kinetic_energy_and_motion": "C 100%; stretches Tb–C"}], "bulk_modulus_GPa": 81, "percent_change_of_axes_for_1_percent_of_volume": {"a": 0.28, "c": 0.44}}, "ground_state": {"method": "r²SCAN", "program": "our DFT code", "energy_above_hull_meV_per_atom": 32, "magnetic_order_without_4f_moments": "none"}, "notes_on_the_results": {"notes": ["If it's really a metal, free electrons largely hide the infrared lines.", "The lowest frequency is too near zero to tell whether the crystal would distort, since for such a vibration a real one under 48 cm⁻¹ can't be told from an imaginary one.", "Its harmonic spectrum, by frozen waves, has a mode of 25i cm⁻¹ at M, so the crystal may distort at 0 K, and all of this is for the undistorted structure."]}, "run_times": {"this_property": ["Our DFT code, r²SCAN relaxation in a fixed cell, 5 runs (18 atoms, 288 k-points): from 14 s to 56 s (both of those: 3 steps) on 16 vCPUs, summing to 2.4 min.", "Our DFT code, r²SCAN DFPT Γ-point phonons with their ground state, 3 runs (18 atoms, 288 k-points): 12 to 41 min each on 16 vCPUs, summing to 81 min.", "Together these used 22 vCPU-hours."]}}